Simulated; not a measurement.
{"formula": "Cd2Sn2SbP3", "space_group": "C2", "property": "point defect", "of": {"defect": "Sb vacancy"}, "method": {"name": "DD-RSH-CAM supercell at one k-point, with the atoms held where r²SCAN+rVV10 left them after a search in PBEsol, and corrected for its size", "program": "VASP 6.6.1, with our DFT code for the band gap and the permittivities, and pydefect 0.10.1 for the correction", "known_error": "Seven anion vacancies' levels were 0.2 eV from measured ones on average."}, "notes": ["Those differ slightly, which adds to the error of any difference between the runs, and can by itself fail a check.", "Charges from +3 to −1 were calculated, in a supercell of 48 atoms whose images lie 11.3 Å apart. There, at one mean-value k-point, away from Γ, VASP relaxed twelve defect structures with PBEsol, and then, with r²SCAN+rVV10, the best at each charge that the defect held. A relaxation stops, often at its first step in the second functional, once it is predicted to gain under 4 meV more in the first or 8 meV in the second, and that gain is counted. One that runs out of steps may have up to 50 meV left. The size correction (after Kumagai and Oba) uses a static permittivity of 13.3 to 14.7 by axis, from our DFT code's perturbation theory with r²SCAN. That functional gives this crystal a direct gap of only 0.48 eV, so the permittivity is a rough one, from a coarse k-mesh that avoids the points of high symmetry."], "caution": "Some of these results are doubtful; see the notes after them.", "structure": {"cell": {"a": 13.273, "b": 6.029, "c": 6.097, "beta": 116.65}, "sites": [["Cd", "4c", 0.1358, 0, 0.8632], ["Sn", "4c", 0.1286, 0.5332, 0.3909], ["Sb", "2a", 0, 0.2603, 0], ["P", "2b", 0, 0.7672, 0.5], ["P", "4c", 0.2505, 0.2739, 0.7393]], "relaxed_in": "r²SCAN+rVV10", "starting_structure": "a calculated one from the Open Quantum Materials Database"}, "values": {"host_band_gap_eV": 0.79, "stable_charges": null, "transition_levels": [{"charges": "+1/0", "above_valence_band_eV": null, "below_conduction_band_eV": null}, {"charges": "0/-1", "above_valence_band_eV": null, "below_conduction_band_eV": null}]}, "ground_state": {"method": "r²SCAN+rVV10", "program": "our DFT code", "energy_above_hull_meV_per_atom": 25, "magnetic_order": "none"}, "notes_on_the_results": {"notes": ["VASP then ran DD-RSH-CAM on three of the defect's structures and on the perfect cell, with the atoms held. Those are the states that were stable in r²SCAN or might become so, and the hybrid hasn't tested any other charge. The valence-band top is the perfect cell's highest level, moved by r²SCAN's step from its k-point to the true top, and the gap of 0.8 eV is DD-RSH-CAM's by our DFT code. These values leave out spin–orbit coupling, which narrows the ground state's gap by 0.05 eV. DD-RSH-CAM's share of exact exchange falls from 100% at short range to 8% at long range, which is the inverse of the crystal's electronic permittivity, and is half way between at 0.4 Å.", "A carrier is widely spread in the hybrid. In so small a cell its exchange with itself and the size correction then make its level too deep, so that isn't settled. In our tests such acceptors came out 0.15 to 0.35 eV deeper than measured.", "As the Fermi level rises through the gap, the defect's charge seems to go from +1 to 0, then −1. (+1/0) isn't settled, and came out 0.21 eV above the valence-band top and 0.58 eV below the conduction-band bottom. (0/−1) isn't settled, and came out 0.48 eV above the valence-band top and 0.31 eV below the conduction-band bottom.", "Counting from the valence-band top, the study from r²SCAN+rVV10's energies, in HSE06's gap of 0.8 eV, has (0/−1) at 0.24 eV. That puts (0/−1) 0.56 eV below HSE06's conduction-band bottom.", "At a charge of +1, its 2 nearest Sn (at first 2.77 Å away) move about 0.45 Å inwards, and its 2 nearest Cd (at first 2.78 Å away) move about 0.15 Å outwards. At a charge of 0, with one unpaired electron and 43% of the atoms' spin on two Sn, its 2 nearest Sn (at first 2.77 Å away) move about 0.5 Å inwards, and its 2 nearest Cd (at first 2.78 Å away) move about 0.1 Å outwards. At a charge of −1, its 2 nearest Sn (at first 2.77 Å away) move about 0.55 Å inwards, and its 2 nearest Cd (at first 2.78 Å away) move about 0.05 Å outwards.", "At a charge of +1 and 0 a carrier has a wide orbital, which in so small a cell gains up to 0.14 eV too much by exchange with itself, so it may be bound that much less.", "The study in r²SCAN has these doubts, which the hybrid hasn't tested. With the Fermi level at the conduction-band bottom, P on Sb's site and a distant vacancy of P together cost 0.7 eV less, so there this vacancy may turn into such a pair.", "The remaining notes are on the crystal's structure and ground state.", "In r²SCAN+rVV10, a gap as narrow as this crystal's is often half the real one, or less."]}, "run_times": {"this_property": ["Our DFT code, r²SCAN DFPT permittivity and Born charges with their ground state (8 atoms, 200 k-points, further k-points of its own for the field's response): 3.2 min on 16 vCPUs (AMD EPYC).", "Our DFT code, RPA@r²SCAN dielectric matrix at one q-point with its ground state (8 atoms, 4 k-points, 910 empty bands, 150 eV screening cutoff): 14 s on 16 vCPUs (AMD EPYC).", "Our DFT code, DD-RSH-CAM single point (8 atoms, 75 k-points): 59 s on 16 vCPUs (AMD EPYC).", "Our DFT code, DD-RSH-CAM's screened stand-in single point with band energies (8 atoms, 75 k-points, bands at 1 k-point): 69 s on 16 vCPUs (AMD EPYC).", "Our DFT code, r²SCAN single point, 2 runs (8 atoms): 21 s (50 k-points) and 29 s (200 k-points) on 4 vCPUs.", "Our DFT code, r²SCAN single point with band energies, 2 runs (8 atoms, 120 k-points): 11 s (bands at 5 k-points) and 71 s (bands at 180 k-points) on 4 vCPUs.", "Our DFT code, HSE06 single point with band energies (8 atoms, 75 k-points, bands at 1 k-point): 83 s on 16 vCPUs (AMD EPYC).", "Our DFT code, r²SCAN single point with band energies (8 atoms, 5×5×5 k-mesh, bands at 4 k-points): 10 s on 4 vCPUs (AMD EPYC 9R45).", "Our DFT code, r²SCAN DFPT permittivity and Born charges with their ground state (8 atoms, 48 k-points): 8.2 min on 4 vCPUs (Intel Xeon Platinum 8488C).", "Our DFT code, r²SCAN DFPT Γ-point phonons with their ground state (8 atoms, 48 k-points): 40 min on 4 vCPUs (Intel Xeon 6975P-C).", "pydefect, finite-size charge corrections, 13 runs: 2 to 3 s each on 4 vCPUs, summing to 28 s.", "Its runs, timed or not, include those on the perfect crystal, and the semilocal search for the defect's structures."]}}